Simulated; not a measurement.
{"formula": "KPO3NH3", "space_group": "P2_1/c", "property": "Seebeck coefficient against doping and temperature", "of": {"carriers": "holes"}, "method": {"name": "Boltzmann equation at a constant relaxation time, on HSE06's bands with spin–orbit coupling, as our own script fitted them to its levels and r²SCAN's", "program": "The DFT code and BoltzTraP2 26.3.1", "known_error": "In our only tests with gaps over 1 eV in r²SCAN, on three oxides and TiCoSb, whose gaps reach 2.2 eV, it fell short of all 14 measured coefficients, typically by a third. Our checks add no k-points between the lines that a note describes, so a value can occasionally be off by several times what they show, above all where many bands cross near an edge, as in a supercell."}, "notes": ["Each mass is that of one parabolic band with as many holes and the same conductivity or Seebeck coefficient.", "The values without an axis are for grains of all orientations side by side. In so low a symmetry the axes are the conductivity's principal ones, which are found anew at each doping and temperature.", "While one sign of carrier conducts, the coefficient depends on how the relaxation time changes with energy, and not on its length. The second set of values has scattering in proportion to the density of states, which in doped crystals missed measurements by more, nearly always falling short, and sometimes had the wrong sign.", "Doping only moves the Fermi level in the static crystal's bands, which is crude at 10²¹ per cm³. Phonon drag and polarons are left out, and whether the crystal can be so doped or so heated isn't calculated.", "The remaining notes are on the crystal's structure and ground state.", "The gap in r²SCAN is typically 20 to 30% too narrow, by our tests."], "caution": "Some of these results are doubtful; see the notes after them.", "values": {"net_doping_per_cm3": [1e+18, 1e+19, 1e+20, 1e+21], "seebeck_coefficient_microvolt_per_K": {"300 K": [800, 601, 403, 209], "600 K": [836, 638, 439, 238], "900 K": [843, 645, 446, 244]}, "seebeck_coefficient_with_scattering_by_density_of_states_microvolt_per_K": {"300 K": [741, 543, 345, 150], "600 K": [805, 607, 408, 208], "900 K": [825, 626, 427, 226]}, "seebeck_coefficient_by_axis_microvolt_per_K": {"best conducting": {"300 K": [806, 608, 410, 216], "600 K": [840, 642, 443, 242], "900 K": [846, 647, 449, 247]}, "second": {"300 K": [null, null, null, null], "600 K": [null, null, null, null], "900 K": [null, null, null, null]}, "third": {"300 K": [793, 594, 396, 202], "600 K": [832, 633, 434, 233], "900 K": [840, 642, 443, 241]}}, "conductivity_over_relaxation_time_1e18_per_ohm_m_s": {"300 K": [0.00067, 0.0067, 0.066, 0.58], "600 K": [0.00032, 0.0032, 0.032, 0.3], "900 K": [0.00022, 0.0022, 0.021, 0.2]}, "conductivity_over_relaxation_time_by_axis_1e18_per_ohm_m_s": {"best conducting": {"300 K": [0.0011, 0.011, 0.11, 0.97], "600 K": [0.00055, 0.0055, 0.055, 0.52], "900 K": [0.00038, 0.0038, 0.037, 0.35]}, "second": {"300 K": [null, null, null, null], "600 K": [null, null, null, null], "900 K": [null, null, null, null]}, "third": {"300 K": [0.00036, 0.0035, 0.035, 0.3], "600 K": [0.00016, 0.0016, 0.016, 0.15], "900 K": [0.00011, 0.0011, 0.011, 0.1]}}, "fermi_level_below_the_valence_band_top_eV": {"300 K": [-0.2, -0.14, -0.08, -0.01], "600 K": [-0.44, -0.33, -0.21, -0.08], "900 K": [-0.7, -0.52, -0.34, -0.16]}, "conductivity_mass_in_electron_masses": {"300 K": [42, 42, 43, 48], "600 K": [87, 87, 88, 94], "900 K": [130, 130, 130, 140]}, "seebeck_mass_in_electron_masses": {"300 K": [11, 11, 11, 10], "600 K": [7.1, 7.1, 7.1, 6.6], "900 K": [5.0, 5.0, 5.0, 4.7]}, "highest_power_factor_over_relaxation_time_1e10_W_per_m_K2_s": {"300 K": 2.5, "600 K": 1.7, "900 K": 1.2}, "doping_at_that_power_factor_per_cm3": {"300 K": 1e+21, "600 K": 1e+21, "900 K": 1e+21}, "seebeck_coefficient_at_that_power_factor_microvolt_per_K": {"300 K": 209, "600 K": 238, "900 K": 244}, "gap_of_these_bands_eV": 6.51}, "structure": {"cell": {"a": 6.118, "b": 6.878, "c": 11.872, "beta": 120.42}, "sites": [["K", "4e", 0.0386, 0.0114, 0.2901], ["P", "4e", 0.34, 0.6588, 0.5889], ["O", "4e", 0.1406, 0.7041, 0.4491], ["O", "4e", 0.2698, 0.7155, 0.6896], ["O", "4e", 0.3908, 0.205, 0.8752], ["N", "4e", 0.3354, 0.103, 0.0901], ["H", "4e", 0.1613, 0.1514, 0.0755], ["H", "4e", 0.3566, 0.1525, 0.0133], ["H", "4e", 0.4798, 0.1638, 0.1763]], "relaxed_in": "r²SCAN", "starting_structure": "a calculated one from the Materials Project"}, "ground_state": {"method": "r²SCAN", "program": "dft", "energy_above_hull_meV_per_atom": 0, "magnetic_order": "none"}, "notes_on_the_results": {"notes": ["The holes are so heavy that they may hop rather than move in bands, which the calculation assumes.", "The bands are r²SCAN's, corrected by a fit to HSE06's own levels at 36 k-points. Near the edges the fit misses a point that is left out of it by about 1 meV, on average.", "The bands have a gap of 6.51 eV, against a gap of 5.40 eV in r²SCAN with spin–orbit coupling.", "Within 0.3 eV of their top, the valence bands have maxima at the zone-boundary point k = (0.5, 0, 0) (one valley), at the zone-boundary point k = (0.5, 0.5, 0) (one valley, 0.04 eV lower), at the zone-boundary point k = (0.5, 0, 0) (one valley, 0.06 eV lower) and at the zone-boundary point k = (0.5, 0.5, 0) (one valley, 0.07 eV lower). Here k is in the reciprocal axes of the conventional cell. Valleys with a barrier of under 15 meV between them count as one. Where two bands cross, the interpolation can make the crossing look like a valley.", "The sums count the calculated bands' states within 1.2 eV of the band edges, with BoltzTraP2's limit on the Fermi function's argument (fd._FD_XMAX) set to 60. For the second set, our script finds the mean squared velocity at each energy in bins of 0.005 meV, on up to eight randomly shifted k-meshes.", "BoltzTraP2 interpolated the bands from 330 k-points that symmetry leaves distinct, and misses further points near the edges by about 1 meV. The crystal's lattice planes lie up to 10.2 Å apart, so each k-point near a band edge was put on a line of 12 across the zone, at right angles to those planes. As a check, the sums were repeated with lines of half as many, and with a Fourier series that is smoother from one line to the next, each time with other random shifts. That changes the given tables of Seebeck coefficients and conductivities by 3% or less, with a coefficient's size taken as at least 86 μV/K and at most 500. Any that it changes by over 5%, or doesn't give, is null, as is an axis's coefficient wherever its conductivity is. So is any mass or power factor that rests on one, or itself changes by over 10%, or whose best doping isn't settled.", "The highest power factor is sought among the dopings of 10¹⁷ to 10²¹ per cm³ that give the coefficient the carriers' own sign, and leave the Fermi level within 0.5 eV of the gap. At 300, 600 and 900 K it is still rising at one of those limits.", "The remaining notes are on the crystal's structure and ground state.", "Learned potentials relaxed some other structures of this formula and put them higher, and DFT didn't calculate them, so one may still be lower."]}, "run_times": {"this_property": ["r²SCAN+SOC single point with band energies, 4 runs (36 atoms, 24 k-points): from 9 s (bands at 6 k-points) to 96 s (bands at 91 k-points) on 16 vCPUs, summing to 3.1 min.", "Gaussian-process model of a hybrid's correction to the bands, 3 runs: 1 s each on 4 vCPUs (AMD EPYC), summing to 3 s.", "HSE06+SOC single point with band energies, 3 runs (36 atoms, 12 k-points, light settings): from 94 s (bands at 9 k-points) to 3.2 min (bands at 12 k-points) on 32 vCPUs (Intel Xeon), summing to 6.7 min.", "r²SCAN+SOC single point with band energies, 3 runs (36 atoms, 24 k-points): from 41 s (bands at 69 k-points) to 83 s (bands at 68 k-points) on 16 vCPUs (Intel Xeon), summing to 3.3 min.", "BoltzTraP2, band interpolation and Boltzmann transport, 3 runs (36 atoms, 14 bands): from 16 s (234 irreducible k-points) to 18 s (330 irreducible k-points) on 4 vCPUs (Intel Xeon), summing to 51 s.", "BoltzTraP2, band interpolation and search for valleys (36 atoms, 14 bands, 130 irreducible k-points): 2 s on 4 vCPUs (Intel Xeon).", "Together these used 5.3 vCPU-hours."]}}